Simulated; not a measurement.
{"formula": "Ca2YZn6", "space_group": "P6/mmm", "property": "Bader charges", "method": {"name": "r²SCAN, with Bader's analysis of the density", "program": "our DFT code", "known_error": "In our tests on over 100 crystals, our DFT code's and VASP's mean charges of an element differed by 0.01 e in the median, and by about 0.3 e at most, in perchlorates, where our DFT code's match a calculation with all the electrons."}, "notes": ["A Bader charge is not an oxidation state: in a salt it's usually smaller, and in an alloy it also counts how the atoms share the space.", "Our own script averages the atoms' charges, and gives any maximum of the density on a bond between two like atoms of a non-metal or metalloid to those atoms.", "Electrons between the atoms, as in an electride, count as an atom's unless the density has a maximum there."], "structure": {"cell": {"a": 7.666, "c": 3.686}, "sites": [["Ca", "2c", "1/3", "2/3", 0], ["Y", "1a", 0, 0, 0], ["Zn", "6k", 0.3328, 0, 0.5]], "relaxed_in": "r²SCAN", "starting_structure": "a calculated one from the Alexandria database"}, "values": {"mean_charges_e": {"Ca": 1.37, "Y": 1.64, "Zn": -0.73}, "mean_basin_volumes_Å3": {"Ca": 14.2, "Y": 17.2, "Zn": 23.7}}, "ground_state": {"method": "r²SCAN", "program": "our DFT code", "energy_above_hull_meV_per_atom": 35, "magnetic_order": "none"}, "run_times": {"this_property": ["Our DFT code, r²SCAN single point with Bader charges (9 atoms, 686 k-points): 25 s on 4 vCPUs (AMD EPYC)."]}}